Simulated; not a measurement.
{"formula": "CaTi4Se8", "space_group": "R-3m", "property": "altermagnetism and spin splitting", "method": {"name": "r²SCAN", "program": "dft", "known_error": "Its classing of a given order agreed with a second analysis for all 137 antiferromagnets in our tests, so it is as sure as the calculated order and structure."}, "notes": ["In the calculated order, spins are parallel out to 7.24 Å, and opposed in all of the Ti1–Ti2 pairs at 7.28 Å and in all of the Ti2–Ti2 pairs at 7.28 Å. An element's sites are numbered as they come in the structure. The real crystal's pattern can be another.", "The remaining notes are on the crystal's structure and ground state.", "Without a U, r²SCAN can turn an insulating sulfide or selenide with moments into a metal, as r²SCAN did GaV₄S₈ in our tests, though most such metals had no gap in HSE06 either."], "caution": "The crystal's structure or ground state is in some doubt; see the notes after the results.", "structure": {"cell": {"a": 7.239, "c": 20.913}, "sites": [["Ca", "3a", 0, 0, 0], ["Ti", "3b", 0, 0, 0.5], ["Ti", "9d", 0.5, 0, 0.5], ["Se", "6c", 0, 0, 0.238], ["Se", "18h", 0.1644, 0.8356, 0.5727]], "relaxed_in": "r²SCAN", "starting_structure": "a calculated one from the Alexandria database"}, "values": {"is_altermagnet": false, "largest_spin_moment_within_a_sphere_μB": 0.57}, "ground_state": {"method": "r²SCAN", "program": "dft", "energy_above_hull_meV_per_atom": 11, "magnetic_order": "antiferromagnetic", "kind_of_order_is_decided_in_this_method": false}, "notes_on_the_results": {"notes": ["It isn't an altermagnet, since a translation takes one spin's atoms to the other's, which makes the two spins' bands the same at every k-point. None of the orders that were searched is one.", "The remaining notes are on the crystal's structure and ground state.", "The magnetic order is undecided, since the lowest states are too close to rank with confidence. DFT often gives a metal weak moments that the real one lacks, so this one's may not be real."]}}